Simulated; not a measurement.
{"material": "amorphous SiO₂/largely crystalline HfO₂ with an oxide layer of 50% Mo and 50% Yb", "family": "dipole layers between amorphous silica and largely crystalline hafnia", "design": {"dopant": "Yb", "codopant": "Mo", "share": 50}, "added_cations_1e14_per_cm2": {"Mo": 3.63, "Yb": 3.63}, "method": "Learned potentials made this structure. NEP89 quenched the two films, and PET-MAD relaxed them, and then, with every mass set to 25 u, melted the middle of the stack at 5000 K, held it at 3200 K for 4.5 ps, cooled it to 1400 K in 9 ps and then to 100 K, and relaxed it. r²SCAN in VASP at 420 eV (PAW, Γ point, dipole correction) then relaxed it for up to 12 steps, towards 0.12 eV/Å. Atoms tagged 0 stayed where the potentials put them, and those tagged 2 moved as one body. A threshold shift is the vacuum step of a blank, which is the same stack with a layer of HfO₂, less this stack's. The learned potential is poor for open 4f shells, so it melted Lu in place of Yb, and only the DFT relaxation tells the two apart. There Yb is trivalent, with its 4f electrons held in the core, so their levels are left out of the gap. Our DFT code has no PAW file of Eu, Gd or Yb with 4f in the core, so VASP calculated these cells. The undoped ones are our DFT code's.", "check_against_measurements": "This method missed its check: for six elements, differences between mean shifts were 0.32 V off, where 0.25 was allowed and predicting no change gives 0.44. That supports a large change's direction, and not its size. The other quantities are unchecked. No measured shift was compared for Mo. No measured shift was compared for Yb.", "limits": "There is no silicon channel, gate metal or fixed charge, and the layer was put at the interface by hand. The potentials have no explicit long-range electrostatics. PET-MAD's energies favour large dipoles more than r²SCAN's do, so it probably exaggerates differences between layers. The slab's free faces can set its gap. The melt's height is fixed by an assumed volume for each oxide, which the added thickness mostly repeats.", "note": "This is one small glass. Its step scatters from glass to glass by 0.6 to 1.2 V, depending on the layer, so only the mean of many is a prediction. A state's shares are of its weight inside VASP's PAW spheres, and another division would give other shares.", "zero_of_the_shifts": "The blank only adds HfO₂ to HfO₂, which should shift nothing, yet its vacuum step lies 0.26 ± 0.05 V from that of the stack with no layer, for an unknown cause. So the zero of these shifts is unsure by about that much, and those from the blank were mostly more negative than the measured ones. This layer's mean shift is negative from the blank and positive from the stack with no layer, so the calculation doesn't show which way it moves a threshold.", "threshold_shift_of_all_cells_V": {"mean": -0.118, "standard_error": 0.078, "cells": 128, "mean_from_the_stack_with_no_layer": 0.147}, "r2SCAN": {"vacuum_step_hafnia_less_silica_eV": -3.112, "slab_gap_eV": 1.145, "highest_filled_state_shares": {"O": 0.95, "Si": 0.0, "Hf": 0.0, "Mo": 0.0, "Yb": 0.05}, "lowest_empty_state_shares": {"O": 0.22, "Si": 0.0, "Hf": 0.02, "Mo": 0.76, "Yb": 0.0}, "threshold_shift_V": 2.114, "largest_force_left_eV_per_angstrom": 0.308, "dopants": {"Mo": {"effective_coordination_number": 4.23, "oxygen_bond_angstrom": 1.813, "share_of_its_oxygens_on_Si": 0.35, "share_of_its_oxygens_on_Hf": 0.24}, "Yb": {"effective_coordination_number": 5.01, "oxygen_bond_angstrom": 2.172, "share_of_its_oxygens_on_Si": 0.59, "share_of_its_oxygens_on_Hf": 0.36}}, "Si_O_Si_bridges": 39, "oxygens_on_one_Si": 18, "O_O_bonds": 0}, "structure_from_the_learned_potentials": {"cell_angstrom": [10.5, 10.5, 30.0], "elements": "O O Si Si Si Si O Si O O O Si O O O O O O O O Si Si Si Si O O O O O O O Si O O O O O O Si O Si O O O Si Si Si Si O O Si Si Si O O O Si O O O O O O Si Si Si O O O O O O Hf O O O Hf O Hf O O Hf Hf O Hf O O O O Hf O Hf Hf O O O O O O O O O O O O O O O O Hf O O Hf Hf O Hf O O O O Hf Hf Hf O Hf Hf Hf Hf O O O O O O Hf O O O O Hf Hf O O Hf O Mo O Mo Yb O O O O O O Mo Yb O O O Yb O O Yb Mo O O O O O", "tags": "01000011111001110101001001000010001001101101101111101111101100010011000011211122222122212221112211222121211111121222211212121221121122211211212111111111111111111111111111", "positions_angstrom": [[1.488, 1.186, 6.923], [3.438, 1.546, 9.614], [5.208, 3.607, 6.267], [2.001, 6.512, 8.488], [0.108, 1.765, 7.618], [2.524, 10.424, 6.697], [8.987, 3.03, 11.361], [0.747, 9.972, 11.305], [1.101, 5.754, 15.924], [1.48, 0.94, 11.276], [10.346, 9.624, 9.968], [10.142, 4.735, 7.918], [2.964, 9.984, 8.216], [7.864, 10.107, 10.792], [4.317, 9.538, 10.243], [6.435, 0.969, 12.742], [0.076, 7.246, 5.124], [8.072, 5.473, 11.402], [6.92, 10.474, 6.136], [7.522, 8.617, 19.794], [5.449, 0.636, 6.47], [6.545, 5.991, 6.409], [1.134, 5.954, 12.648], [3.738, 6.014, 6.132], [5.057, 3.62, 7.884], [7.556, 10.085, 14.887], [7.717, 6.801, 5.653], [5.443, 2.107, 5.79], [2.614, 6.814, 5.3], [1.752, 9.341, 5.765], [4.598, 5.222, 10.106], [5.653, 4.68, 8.947], [9.348, 0.839, 7.108], [1.266, 7.563, 7.492], [8.647, 1.806, 14.186], [9.539, 5.99, 7.097], [3.376, 6.123, 7.717], [4.33, 7.427, 11.568], [8.249, 4.142, 10.462], [9.103, 8.836, 6.238], [3.293, 8.349, 10.754], [0.617, 1.828, 9.137], [10.342, 3.314, 7.137], [3.585, 2.222, 18.831], [9.032, 2.126, 18.01], [9.23, 7.217, 6.053], [5.34, 7.089, 16.679], [9.747, 2.246, 15.284], [6.773, 3.856, 9.826], [9.17, 4.469, 9.16], [1.949, 1.997, 10.102], [4.172, 0.146, 9.095], [4.163, 5.793, 11.609], [10.303, 10.251, 12.565], [2.492, 7.36, 9.74], [6.692, 7.885, 16.075], [8.866, 6.861, 11.548], [7.96, 9.428, 8.333], [1.748, 3.337, 10.927], [8.691, 7.646, 10.126], [6.523, 4.466, 5.841], [3.907, 4.44, 5.704], [3.986, 0.092, 5.95], [8.71, 9.236, 9.775], [1.427, 7.761, 5.875], [8.323, 10.082, 6.906], [10.336, 2.762, 18.772], [2.539, 5.714, 11.949], [5.176, 6.732, 5.942], [1.083, 5.178, 8.528], [6.45, 5.825, 8.06], [5.37, 0.556, 8.089], [7.184, 6.815, 20.778], [0.727, 2.197, 14.589], [7.436, 4.19, 23.054], [1.369, 8.234, 16.839], [3.721, 1.315, 20.685], [5.7, 5.5, 21.26], [7.437, 7.971, 24.433], [0.442, 6.725, 22.852], [3.937, 4.196, 23.064], [5.687, 5.307, 23.337], [3.935, 7.974, 24.439], [0.575, 5.192, 19.298], [5.687, 0.063, 23.346], [0.437, 4.195, 23.063], [9.186, 1.426, 24.826], [5.365, 7.923, 20.774], [2.186, 1.43, 24.833], [3.936, 2.726, 24.457], [5.687, 1.428, 24.823], [2.091, 9.38, 18.495], [9.241, 9.639, 19.445], [2.277, 5.479, 21.249], [2.187, 9.123, 24.87], [2.187, 3.875, 24.876], [8.402, 7.792, 12.786], [2.877, 10.496, 17.084], [9.183, 3.871, 24.875], [0.44, 9.449, 23.053], [3.929, 1.477, 22.87], [9.143, 0.172, 21.209], [2.185, 6.68, 24.817], [3.725, 10.089, 19.538], [7.435, 1.473, 22.868], [7.444, 5.546, 19.256], [8.004, 3.403, 18.05], [6.046, 2.912, 20.039], [5.722, 0.38, 21.067], [5.598, 9.37, 19.315], [2.126, 0.325, 21.296], [3.925, 6.725, 22.853], [7.377, 1.727, 20.778], [0.439, 7.973, 24.438], [5.689, 9.118, 24.865], [2.187, 0.068, 23.351], [7.437, 9.445, 23.047], [0.665, 4.608, 13.452], [4.954, 7.953, 18.004], [3.935, 9.45, 23.054], [2.336, 3.915, 19.08], [0.436, 2.726, 24.458], [3.953, 6.495, 20.667], [9.188, 6.676, 24.805], [0.697, 6.693, 20.674], [9.187, 5.306, 23.337], [2.186, 5.313, 23.342], [4.406, 1.258, 17.157], [4.027, 5.041, 19.13], [5.69, 3.872, 24.876], [9.279, 7.017, 15.946], [8.94, 3.048, 20.922], [5.685, 6.678, 24.804], [0.438, 1.478, 22.871], [7.437, 2.724, 24.454], [2.153, 2.837, 20.714], [8.321, 1.04, 19.004], [9.185, 9.116, 24.863], [9.206, 5.87, 21.13], [5.912, 4.171, 18.383], [9.188, 0.062, 23.346], [2.421, 7.676, 19.862], [7.435, 6.719, 22.849], [9.168, 4.455, 19.54], [9.86, 3.778, 15.811], [6.676, 1.609, 14.296], [2.026, 8.991, 11.556], [0.473, 7.572, 15.463], [8.313, 9.878, 12.73], [5.092, 3.197, 16.887], [2.914, 3.886, 14.713], [0.573, 0.04, 19.047], [9.365, 1.388, 16.621], [4.271, 6.788, 15.552], [5.876, 0.339, 18.01], [1.317, 4.042, 15.467], [0.293, 2.69, 12.301], [10.001, 9.093, 15.007], [6.386, 3.313, 14.302], [10.305, 8.028, 19.569], [0.402, 1.593, 20.714], [5.318, 1.003, 15.297], [5.978, 5.626, 16.97], [4.84, 4.831, 14.865], [8.258, 8.756, 15.858], [1.226, 7.185, 13.844], [1.881, 3.515, 17.108], [10.474, 6.482, 11.674], [4.93, 5.166, 12.849], [8.633, 9.359, 17.432]]}, "structure_after_r2SCAN": {"cell_angstrom": [10.5, 10.5, 30.0], "elements": "O O Si Si Si Si O Si O O O Si O O O O O O O O Si Si Si Si O O O O O O O Si O O O O O O Si O Si O O O Si Si Si Si O O Si Si Si O O O Si O O O O O O Si Si Si O O O O O O Hf O O O Hf O Hf O O Hf Hf O Hf O O O O Hf O Hf Hf O O O O O O O O O O O O O O O O Hf O O Hf Hf O Hf O O O O Hf Hf Hf O Hf Hf Hf Hf O O O O O O Hf O O O O Hf Hf O O Hf O Mo O Mo Yb O O O O O O Mo Yb O O O Yb O O Yb Mo O O O O O", "tags": "01000011111001110101001001000010001001101101101111101111101100010011000011211122222122212221112211222121211111121222211212121221121122211211212111111111111111111111111111", "positions_angstrom": [[1.488, 1.186, 6.923], [3.457, 1.557, 9.609], [5.208, 3.607, 6.267], [2.001, 6.512, 8.488], [0.108, 1.765, 7.618], [2.524, 10.424, 6.697], [8.876, 2.848, 11.279], [0.71, 9.873, 11.293], [0.595, 5.248, 15.826], [1.521, 0.779, 11.183], [10.296, 9.516, 9.983], [10.142, 4.735, 7.918], [2.964, 9.984, 8.216], [7.82, 9.918, 10.864], [4.239, 9.523, 10.268], [5.894, 0.261, 12.715], [0.076, 7.246, 5.124], [8.039, 5.34, 11.404], [6.92, 10.474, 6.136], [6.992, 7.864, 19.79], [5.449, 0.636, 6.47], [6.545, 5.991, 6.409], [1.037, 5.623, 12.578], [3.738, 6.014, 6.132], [5.057, 3.62, 7.884], [7.142, 9.379, 14.779], [7.717, 6.801, 5.653], [5.443, 2.107, 5.79], [2.614, 6.814, 5.3], [1.752, 9.341, 5.765], [4.599, 5.218, 10.11], [5.653, 4.68, 8.947], [9.348, 0.839, 7.108], [1.266, 7.563, 7.492], [8.028, 1.255, 14.186], [9.539, 5.99, 7.097], [3.376, 6.123, 7.717], [4.248, 7.362, 11.641], [8.218, 4.039, 10.418], [9.103, 8.836, 6.238], [3.248, 8.313, 10.799], [0.604, 1.803, 9.148], [10.342, 3.314, 7.137], [2.977, 1.439, 18.769], [8.549, 1.436, 17.956], [9.23, 7.217, 6.053], [4.84, 6.402, 16.688], [9.19, 1.805, 15.186], [6.744, 3.795, 9.789], [9.177, 4.441, 9.171], [1.953, 1.938, 10.094], [4.172, 0.146, 9.095], [4.13, 5.722, 11.61], [10.236, 10.304, 12.514], [2.478, 7.314, 9.776], [6.235, 7.194, 16.115], [8.884, 6.702, 11.47], [7.96, 9.428, 8.333], [1.685, 3.203, 11.013], [8.673, 7.523, 10.078], [6.523, 4.466, 5.841], [3.907, 4.44, 5.704], [3.986, 0.092, 5.95], [8.669, 9.129, 9.771], [1.427, 7.761, 5.875], [8.323, 10.082, 6.906], [9.835, 2.057, 18.771], [2.52, 5.528, 12.019], [5.176, 6.732, 5.942], [1.083, 5.178, 8.528], [6.45, 5.825, 8.06], [5.37, 0.556, 8.089], [6.626, 6.059, 20.744], [0.177, 1.802, 14.464], [6.869, 3.428, 22.999], [0.894, 7.544, 16.898], [3.146, 0.582, 20.64], [5.145, 4.727, 21.21], [6.87, 7.209, 24.378], [-0.125, 5.962, 22.797], [3.37, 3.433, 23.009], [5.12, 4.544, 23.282], [3.368, 7.212, 24.384], [0.026, 4.466, 19.281], [5.12, -0.7, 23.291], [-0.13, 3.432, 23.008], [8.62, 0.663, 24.771], [4.818, 7.139, 20.787], [1.619, 0.668, 24.778], [3.37, 1.964, 24.402], [5.12, 0.665, 24.769], [1.545, 8.67, 18.542], [8.684, 8.903, 19.372], [1.726, 4.74, 21.221], [1.62, 8.36, 24.815], [1.62, 3.112, 24.822], [8.512, 7.615, 12.757], [2.356, 9.739, 17.136], [8.616, 3.108, 24.82], [-0.127, 8.686, 22.999], [3.362, 0.714, 22.815], [8.561, -0.569, 21.152], [1.618, 5.917, 24.762], [3.194, 9.333, 19.569], [6.868, 0.71, 22.813], [6.905, 4.821, 19.215], [7.51, 2.705, 18.021], [5.504, 2.14, 19.979], [5.186, -0.37, 21.049], [5.054, 8.608, 19.377], [1.557, -0.423, 21.253], [3.358, 5.962, 22.798], [6.845, 0.963, 20.716], [-0.128, 7.21, 24.383], [5.122, 8.356, 24.81], [1.62, -0.694, 23.296], [6.87, 8.683, 22.992], [0.458, 4.292, 13.344], [4.479, 7.166, 18.07], [3.368, 8.687, 22.999], [1.782, 3.135, 19.004], [-0.13, 1.963, 24.403], [3.397, 5.718, 20.612], [8.621, 5.913, 24.75], [0.159, 5.95, 20.631], [8.62, 4.544, 23.282], [1.619, 4.55, 23.287], [3.939, 0.443, 17.15], [3.465, 4.262, 19.087], [5.123, 3.11, 24.821], [8.855, 6.453, 15.586], [8.371, 2.297, 20.877], [5.118, 5.916, 24.749], [-0.128, 0.715, 22.816], [6.87, 1.961, 24.399], [1.601, 2.089, 20.673], [7.832, 0.328, 18.924], [8.618, 8.353, 24.808], [8.648, 5.118, 21.098], [5.393, 3.448, 18.358], [8.621, -0.7, 23.292], [1.88, 6.918, 19.841], [6.868, 5.956, 22.795], [8.629, 3.729, 19.52], [9.3, 3.338, 15.679], [6.053, 0.91, 14.27], [1.944, 8.865, 11.628], [0.115, 7.142, 15.359], [8.268, 9.695, 12.79], [4.703, 2.314, 16.976], [2.48, 3.389, 14.72], [0.002, -0.677, 19.029], [8.949, 0.863, 16.515], [3.786, 6.267, 15.52], [5.375, -0.486, 18.031], [0.828, 3.551, 15.374], [0.136, 2.352, 12.189], [9.704, 8.678, 15.074], [5.583, 2.573, 14.21], [9.78, 7.328, 19.585], [-0.161, 0.852, 20.665], [4.766, 0.163, 15.278], [5.388, 4.875, 16.875], [4.384, 4.374, 14.67], [7.78, 8.042, 15.758], [1.052, 6.818, 13.862], [1.29, 2.954, 17.028], [10.48, 6.262, 11.561], [4.896, 5.038, 12.832], [8.181, 8.634, 17.346]]}, "run_times": ["melt and quench of 2 cells with the learned potential PET-MAD, 64 runs (170 atoms): 2,215 to 4,688 s each on 4 vCPUs (AMD EPYC, Intel Xeon).", "r²SCAN relaxation in VASP, 128 runs (170 atoms): 1,305 to 7,396 s each on 16 vCPUs (AMD EPYC, Intel Xeon).", "HSE06 single point in VASP, 4 runs (170 atoms): 1,923 to 3,424 s each on 16 vCPUs (AMD EPYC, Intel Xeon)."]}